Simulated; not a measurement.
{"formula": "Pb4Zr3TiO12", "space_group": "P1", "property": "electronic permittivity and Born charges", "method": {"name": "HSE06 perturbation theory, with the ions held, on the structure from r²SCAN", "program": "dft", "known_error": "In our tests of HSE06 on 19 crystals without moments, the electronic permittivity was typically 2% from the measured one, and at worst 35% too low."}, "notes": ["Those differ slightly, which adds to the error of any difference between the runs, and can by itself fail a check.", "The indices and the reflectance, at normal incidence, hold well below the gap and above the vibrations, and the polarisability is by Clausius and Mossotti's relation. A single permittivity is a mean over directions, and the single index and the reflectance follow from the mean electronic permittivity. The principal indices are listed lowest first, and the birefringence is their spread.", "Tensors have x along a and y in the plane of a and b, and a Born tensor is that of the atom at its site's listed position, with a row for each direction of the field. An element's sites are numbered in the structure's order.", "The structure's stability wasn't tested in HSE06.", "The values leave out spin–orbit coupling.", "The remaining notes are on the crystal's structure and ground state.", "In a wide-gap oxide of Ti, V, Nb, Ta, Mo or W, the gap in r²SCAN is typically 0 to 15% below the measured edge of absorption, by our tests.", "With spin–orbit coupling a gap in r²SCAN is usually too narrow, so it needn't be nearer the real one than the gap without."], "caution": "Some of these results are doubtful; see the notes after them.", "structure": {"cell": {"a": 5.81, "b": 5.876, "c": 10.075, "alpha": 73.4, "beta": 90.15, "gamma": 60.12}, "sites": [["Pb", "1a", 0, 0, 0], ["Pb", "1a", 0.2376, 0.5019, 0.7444], ["Pb", "1a", 0.4798, 0.0087, 0.476], ["Pb", "1a", 0.7277, 0.5178, 0.2364], ["Zr", "1a", 0.1369, 0.6946, 0.3721], ["Zr", "1a", 0.6442, 0.6903, 0.8777], ["Zr", "1a", 0.892, 0.1885, 0.6255], ["Ti", "1a", 0.3901, 0.1994, 0.1219], ["O", "1a", 0.0122, 0.8871, 0.5159], ["O", "1a", 0.0321, 0.3847, 0.0228], ["O", "1a", 0.0361, 0.3901, 0.4848], ["O", "1a", 0.2971, 0.8864, 0.7402], ["O", "1a", 0.3059, 0.9024, 0.2602], ["O", "1a", 0.3111, 0.3876, 0.2541], ["O", "1a", 0.5038, 0.9061, 0.0148], ["O", "1a", 0.5144, 0.39, 0.5116], ["O", "1a", 0.5263, 0.3901, -0.0004], ["O", "1a", 0.7748, 0.9036, 0.2382], ["O", "1a", 0.8227, 0.8853, 0.7706], ["O", "1a", 0.82, 0.3858, 0.7708]], "relaxed_in": "r²SCAN", "starting_structure": "a calculated one from the Materials Project"}, "values": {"electronic_permittivity": 5.4, "refractive_index": 2.32, "principal_refractive_indices": [2.281, 2.342, 2.346], "birefringence": 0.065, "reflectance_below_the_gap": 0.159, "electronic_polarisability_Å3_per_formula_unit": 39.9, "electronic_permittivity_tensor": [[5.5, -0.02, 0.01], [-0.02, 5.23, 0.08], [0.01, 0.08, 5.46]], "born_charges_e": [{"site": "Pb1", "mean": 3.48, "tensor": [[3.74, 0.01, 0.08], [-0.02, 3.25, -0.06], [0.04, -0.02, 3.44]]}, {"site": "Pb2", "mean": 3.45, "tensor": [[3.37, 0.01, -0.04], [0.02, 3.34, -0.06], [0.01, -0.05, 3.64]]}, {"site": "Pb3", "mean": 3.44, "tensor": [[3.41, -0.03, 0.03], [-0.03, 3.39, 0.21], [0.02, 0.14, 3.51]]}, {"site": "Pb4", "mean": 3.36, "tensor": [[3.41, -0.07, 0.08], [-0.03, 3.46, -0.03], [0.08, -0.02, 3.21]]}, {"site": "Zr1", "mean": 5.74, "tensor": [[5.92, 0.01, 0], [-0.06, 5.44, 0.06], [-0.08, 0.2, 5.85]]}, {"site": "Zr2", "mean": 5.86, "tensor": [[6.23, -0.11, 0.06], [-0.14, 5.43, 0.35], [-0.11, 0.23, 5.92]]}, {"site": "Zr3", "mean": 5.82, "tensor": [[5.72, 0, -0.02], [0, 5.44, 0.12], [0.11, 0.1, 6.3]]}, {"site": "Ti", "mean": 5.59, "tensor": [[6.02, -0.03, 0.05], [-0.01, 5.17, 0.27], [0, 0.31, 5.58]]}, {"site": "O1", "mean": -3.04, "tensor": [[-2.14, 0.16, -0.05], [0.19, -3.46, -1.05], [-0.05, -1.07, -3.54]]}, {"site": "O2", "mean": -3.08, "tensor": [[-3.95, 0.62, -1.22], [0.5, -2.63, 0.31], [-1.16, 0.37, -2.67]]}, {"site": "O3", "mean": -3.07, "tensor": [[-3.48, -0.25, 1.0], [-0.26, -2.58, 0.56], [1.01, 0.5, -3.15]]}, {"site": "O4", "mean": -3.07, "tensor": [[-3.56, 0.24, -1.13], [0.27, -2.53, 0.52], [-1.06, 0.57, -3.11]]}, {"site": "O5", "mean": -3.03, "tensor": [[-3.65, -0.44, 0.84], [-0.45, -2.65, 0.22], [0.89, 0.21, -2.8]]}, {"site": "O6", "mean": -3.04, "tensor": [[-1.94, -0.13, 0.04], [-0.14, -3.6, -1.13], [-0.01, -1.23, -3.57]]}, {"site": "O7", "mean": -3.06, "tensor": [[-2.28, 0.2, -0.06], [0.27, -3.58, -0.99], [0.04, -0.94, -3.31]]}, {"site": "O8", "mean": -3.07, "tensor": [[-3.53, 0.45, -1.04], [0.46, -2.76, 0.36], [-1.17, 0.33, -2.93]]}, {"site": "O9", "mean": -3.07, "tensor": [[-3.83, -0.48, 1.28], [-0.42, -2.3, 0.52], [1.18, 0.58, -3.09]]}, {"site": "O10", "mean": -3.04, "tensor": [[-3.61, 0.37, -0.96], [0.41, -2.62, 0.55], [-0.89, 0.47, -2.9]]}, {"site": "O11", "mean": -3.05, "tensor": [[-3.64, -0.42, 1.08], [-0.38, -2.69, 0.32], [1.19, 0.38, -2.81]]}, {"site": "O12", "mean": -3.1, "tensor": [[-2.22, -0.11, -0.02], [-0.17, -3.53, -1.05], [-0.03, -1.05, -3.55]]}]}, "ground_state": {"method": "r²SCAN", "program": "dft", "energy_above_hull_meV_per_atom": 35, "magnetic_order": "none"}, "notes_on_the_results": {"notes": ["The field's k-mesh was a little too coarse. So HSE06's response is corrected by two thirds of the change that r²SCAN shows from that mesh to a converged one, since HSE06's electronic permittivity changed by about that share in our tests. Uncorrected, the mean electronic permittivity is 5.31."]}, "run_times": {"this_property": ["HSE06 single point (20 atoms, 12 k-points): 22 s on 16 vCPUs (AMD EPYC).", "HSE06 DFPT permittivity and Born charges with their ground state (20 atoms, 12 k-points): 9.1 min on 16 vCPUs (AMD EPYC).", "r²SCAN DFPT permittivity and Born charges with their ground state (20 atoms, 12 k-points): 69 s on 16 vCPUs (AMD EPYC).", "r²SCAN DFPT permittivity and Born charges with their ground state (20 atoms, 32 k-points, further k-points of its own for the field's response): 74 s on 16 vCPUs (AMD EPYC).", "Together these used 3.2 vCPU-hours."]}}